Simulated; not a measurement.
{"formula": "BiSnF5", "space_group": "C2/c", "property": "dielectric response", "method": {"name": "r²SCAN perturbation theory, at 0 K", "program": "dft", "known_error": "In our tests of r²SCAN on salts of Pb or Bi, without spin–orbit coupling, no electronic permittivity under 10 was compared with a measurement."}, "notes": ["The indices and the reflectance, at normal incidence, hold well below the gap and above the vibrations, and the polarisability is by Clausius and Mossotti's relation. A single permittivity is a mean over directions, and the single index and the reflectance follow from the mean electronic permittivity. The principal indices are listed lowest first, and the birefringence is their spread.", "Tensors have x along a and y in the plane of a and b, and a Born tensor is that of the atom at its site's listed position, with a row for each direction of the field. An element's sites are numbered in the structure's order.", "The listed frequencies are harmonic, at Γ and transverse, with each degenerate set given once, and a negative one is imaginary. Stability away from Γ wasn't calculated.", "The remaining notes are on the crystal's structure and ground state.", "Without spin–orbit coupling, the gap in r²SCAN of a compound of Pb, Bi or Po can be far wider than the real one, as it is in PbTe and Bi₂Te₃.", "With spin–orbit coupling a gap in r²SCAN is usually too narrow, so it needn't be nearer the real one than the gap without."], "caution": "Some of these results are doubtful; see the notes after them.", "values": {"static_permittivity": null, "electronic_permittivity": 2.91, "ionic_permittivity": null, "refractive_index": 1.7, "principal_refractive_indices": [1.669, 1.687, 1.757], "birefringence": 0.087, "reflectance_below_the_gap": 0.068, "electronic_polarisability_Å3_per_formula_unit": 13.0, "static_permittivity_tensor": null, "electronic_permittivity_tensor": [[2.89, 0, 0.09], [0, 2.79, 0], [0.09, 0, 3.04]], "born_charges_e": [{"site": "Bi", "mean": 4.57, "tensor": [[4.48, -0.6, -0.1], [-0.26, 4.14, 0.03], [0.33, -0.09, 5.1]]}, {"site": "Sn", "mean": 2.94, "tensor": [[3.19, 0, 1.04], [0, 2.68, 0], [0.65, 0, 2.96]]}, {"site": "F1", "mean": -1.62, "tensor": [[-0.74, 0, 1.03], [0, -0.89, 0], [0.93, 0, -3.24]]}, {"site": "F2", "mean": -1.45, "tensor": [[-0.66, 0.44, 0.27], [0.33, -2.41, -0.91], [0.28, -1.12, -1.27]]}, {"site": "F3", "mean": -1.5, "tensor": [[-2.81, -0.05, -1.26], [-0.2, -0.56, -0.08], [-1.24, 0.05, -1.14]]}], "infrared_active_frequencies_cm-1": [-85, 12, 33, 45, 66, 76, 93, 101, 123, 134, 145, 154, 156, 181, 188, 196, 209, 237, 276, 276, 399], "permittivity_that_each_adds": null, "other_optical_frequencies_cm-1": [-24, 70, 80, 81, 97, 106, 141, 158, 179, 189, 198, 224, 233, 347, 371, 383, 469, 503], "highest_polar_longitudinal_frequency_cm-1": 482}, "structure": {"cell": {"a": 9.002, "b": 7.538, "c": 8.737, "beta": 109.06}, "sites": [["Bi", "4a", 0, 0, 0], ["Sn", "4e", 0, 0.4839, 0.25], ["F", "4e", 0, 0.9211, 0.25], ["F", "8f", 0.0535, 0.2822, 0.108], ["F", "8f", 0.256, 0.07, 0.5847]], "relaxed_in": "r²SCAN", "starting_structure": "a calculated one from the Alexandria database"}, "ground_state": {"method": "r²SCAN", "program": "dft", "energy_above_hull_meV_per_atom": 93, "magnetic_order": "none"}, "notes_on_the_results": {"notes": ["The static permittivity is too unsure to count as a result. A vibration at Γ is imaginary, at 85i cm⁻¹, so in r²SCAN the crystal would distort, unless zero-point motion or heat holds it. The ions' response holds only at a minimum. Moving the atoms along the vibration at 85i cm⁻¹ would lower the space group to Cc. From the electrons and the real vibrations alone, the static permittivity would be 8.82 along b, and from 16.4 to 81.8 in the plane of a and c, with a mean of 35.7. That leaves out a polar vibration that came out imaginary or at zero, so a real crystal's value may be far higher for a field along that vibration's dipole.", "The lowest optical vibration's kinetic energy is 83% F and 12% Bi, and the highest one's 98% F.", "By site, the lowest vibration's kinetic energy is 53% F1, 18% F3, 12% F2 and 12% Bi.", "The structure's symmetry forbids piezoelectricity."]}, "run_times": {"this_property": ["r²SCAN DFPT Γ-point phonons, permittivity and Born charges with their ground state (14 atoms, 36 k-points, further k-points of its own for the field's response): 38 s on 16 vCPUs (AMD EPYC)."]}}